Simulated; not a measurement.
{"formula": "La6NiGe2", "space_group": "P-62m", "property": "plasma frequency and Fermi velocity", "method": {"name": "r²SCAN", "program": "The DFT code and BoltzTraP2 26.3.1", "known_error": "In our tests on 28 metals, its plasma frequencies missed the measured ones by 13% in the median and were mostly too high, most of all in the magnets Fe and FeSn, at 1.7 and 2.6 times the measured."}, "notes": ["BoltzTraP2 interpolated the bands from 209 irreducible k-points. The sums over the Fermi surface are at 300 K, without spin–orbit coupling. The plasma frequency is Drude's, unscreened. All electrons are taken to have one mean free path λ, which isn't calculated. Correlations that make electrons heavier are left out."], "values": {"plasma_frequency_eV": 2.25, "rms_fermi_velocity_1e5_m_per_s": 2.28, "resistivity_times_mean_free_path_1e-16_ohm_m2": 24.5, "lowest_plasma_frequency_eV": 2.23, "highest_plasma_frequency_eV": 2.3, "resistivity_times_mean_free_path_along_best_axis_1e-16_ohm_m2": 24.0, "resistivity_times_mean_free_path_along_worst_axis_1e-16_ohm_m2": 24.7}, "structure": {"cell": {"a": 8.139, "c": 4.429}, "sites": [["La", "3f", 0.4383, 0, 0], ["La", "3g", 0.7695, 0, 0.5], ["Ni", "1a", 0, 0, 0], ["Ge", "2d", "1/3", "2/3", 0.5]], "relaxed_in": "r²SCAN", "starting_structure": "a calculated one from the Alexandria database"}, "ground_state": {"method": "r²SCAN", "program": "dft", "energy_above_hull_meV_per_atom": 34, "magnetic_order": "none"}, "notes_on_the_results": {"notes": ["The plasma frequency is 2.23 eV in the ab plane and 2.30 along c, with a root mean square of 2.25. On their own k-mesh, these sums have 1.06 states per eV and atom at the Fermi level.", "The resistivity times λ is 24.7 × 10⁻¹⁶ Ω m² in the ab plane and 24.0 along c, with a harmonic mean of 24.5."]}, "run_times": {"this_property": ["r²SCAN single point with band energies, 2 runs (9 atoms, 225 k-points): 37 s (bands at 42 k-points) and 43 s (bands at 80 k-points) on 4 vCPUs (AMD EPYC).", "r²SCAN single point with band energies, 3 runs (9 atoms, 225 k-points): from 21 s (bands at 209 k-points) to 35 s (bands at 320 k-points) on 16 vCPUs (AMD EPYC), summing to 88 s.", "BoltzTraP2, band interpolation and Boltzmann transport, 3 runs (9 atoms, 8 bands): from 3 s (42 irreducible k-points) to 3 s (209 irreducible k-points) on 4 vCPUs (AMD EPYC), summing to 9 s.", "Together these used 29 vCPU-minutes."]}}